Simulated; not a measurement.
{"formula": "LaTi0.25Cr0.75O3", "space_group": "Pnma", "property": "random alloy", "of": {"alloy": "LaTi1-xCrxO3", "x": 0.75}, "method": {"name": "r²SCAN+U (U = 1 eV on Cr and 1.4 eV on Ti) on a special quasirandom cell of 80 atoms, at 0 K and without the entropy of mixing; the gap is HSE06's without spin–orbit coupling, from that cell's highest filled level to its lowest empty one", "program": "The DFT code, and icet 4.0 for the arrangement", "known_error": "In our tests on 44 magnetic insulators of 3d metals, HSE06 missed the measured gap, mostly an edge of absorption, by 0.7 eV on average, and was usually too wide."}, "notes": ["The gap is that of one small arrangement, whose outermost levels may lie on a few atoms, so it can differ in a larger cell.", "In our tests two codes' mixing energies differed by up to 1.3 meV per atom, which here would be 0.03 eV in the interaction parameter.", "HSE06 can hold up the moments of an open d shell, and open a false gap in a compound that is really a metal, or make a real gap far too wide.", "r²SCAN+U can choose the wrong magnetic order for an end member, or give one to a crystal that really has none.", "The cell holds only 4 Ti atoms, so it is a rough stand-in for a random alloy.", "The distances are means over each shared site's 6 nearest atoms.", "The formation energy is relative to double hcp La, Cr's fitted energy, Ti's fitted energy and O₂'s fitted energy."], "caution": "Some of these results are doubtful; see the notes after them.", "structure": {"cell": {"a": 5.522, "b": 7.826, "c": 5.555}, "sites": [["La", "4c", 0.0317, 0.25, 0.4944], [{"Ti": 0.25, "Cr": 0.75}, "4a", 0, 0, 0], ["O", "4c", 0.4909, 0.25, 0.5724], ["O", "8d", 0.2172, 0.5385, 0.7175]], "relaxed_in": "r²SCAN+U", "starting_structure": "one between the relaxed LaTiO3 and LaCrO3, both begun in the structure of LaTiO3, which is a measured one from the Crystallography Open Database"}, "values": {"band_gap_eV": 2.1, "mixing_energy_meV_per_atom": 3.4, "interaction_parameter_eV_per_shared_site": 0.09, "formation_energy_eV_per_atom": -3.291, "net_spin_moment_μB_per_atom": 0.0, "mean_sizes_of_spin_moments_in_atomic_spheres_μB": {"Cr": 2.36, "Ti": 0.62}, "density_g_per_cm3": 6.58, "volume_Å3_per_atom": 12.0, "volume_above_vegards_law_percent": 0.1, "mean_nearest_neighbour_distances_Å": {"Ti–O": 2.03, "Cr–O": 1.99}}, "ground_state": {"method": "r²SCAN+U", "program": "dft", "energy_above_hull_meV_per_atom": 9}, "notes_on_the_results": {"notes": ["Among measured and predicted phases the hull is of LaCrO3 (Pnma), La2Ti2O7 (P2_1), La2TiO5 (Pnma) and Cr, and lies 6 meV per atom below the end members in this structure, from which the mixing energy is taken.", "The cell's spins were started in the antiferromagnetic order that was found for LaCrO3, with its ions' orbitals filled as in the end members. No other start was tried, so a lower state may exist, and a real alloy's spins may be disordered. The mixing energy is taken from each end member's own lowest state, which for LaTiO3 is antiferromagnetic.", "A U can give moments to a compound with one d electron that really has none, as it does the metal SrVO₃, and VO₂, whose ions really pair. An end member here has similarly small moments, so the alloy's values may share that doubt.", "The structure is the supercell's average, in LaTiO3's symmetry, and the atoms lie up to 0.07 Å from its sites. A learned potential took the relaxation's first steps, and DFT finished it.", "The lowest calculated mixture of competing phases rests on the fitted energy of Cr, with which that metal's compounds are usually off by 0.1 eV for each of its atoms, and seldom by over 0.3. Alloys and other metal-rich compounds of Cr are left out in r²SCAN+U, and one of them might lower the mixture."]}, "run_times": {"this_property": ["r²SCAN+U single point, 11 runs (20 atoms): from 8 s (72 k-points, light settings) to 18 s (90 k-points, spin-polarised, light settings) on 4 vCPUs (AMD EPYC), summing to 2.7 min.", "r²SCAN+U single point, 20 runs (spin-polarised): from 9 s (20 atoms, 72 k-points, light settings) to 35 s (20 atoms, 150 k-points) on 16 vCPUs (AMD EPYC), summing to 6.9 min.", "r²SCAN+U search for the lowest filling of the orbitals, 2 runs (20 atoms, 18 k-points, spin-polarised, light settings): 11 to 94 s each on 4 vCPUs (AMD EPYC).", "r²SCAN+U relaxation, 3 runs (20 atoms, spin-polarised): from 22 s (36 k-points, 8 steps) to 52 s (72 k-points, 9 steps) on 16 vCPUs (AMD EPYC), summing to 1.7 min.", "r²SCAN+U single point with band energies, 2 runs (20 atoms, 150 k-points, spin-polarised): 21 s (bands at 43 k-points) and 26 s (bands at 96 k-points) on 16 vCPUs (AMD EPYC).", "The learned potential PET-OMat, first guess at the structure, which DFT may not use (20 atoms): 10 s on 4 vCPUs (AMD EPYC).", "r²SCAN+U single point, 15 runs: from 13 s (20 atoms, 36 k-points, light settings) to 36 s (40 atoms, 16 k-points, spin-polarised, light settings) on 4 vCPUs (AMD EPYC), summing to 5.9 min.", "r²SCAN+U single point, 8 runs (spin-polarised): from 8 s (20 atoms, 36 k-points, light settings) to 7.8 min (80 atoms, 48 k-points) on 16 vCPUs (AMD EPYC), summing to 9.3 min.", "r²SCAN+U relaxation, 3 runs (spin-polarised): from 10 s (20 atoms, 36 k-points, 5 steps) to 5.5 min (80 atoms, 12 k-points, 6 steps) on 16 vCPUs (AMD EPYC), summing to 5.9 min.", "r²SCAN+U single point with band energies, 5 runs (spin-polarised): from 19 s (20 atoms, 150 k-points, bands at 27 k-points) to 11 min (80 atoms, 48 k-points, bands at 37 k-points) on 16 vCPUs (AMD EPYC), summing to 21 min.", "The learned potential PET-OMat, relaxations of the shaken end members, with the choice of their supercell (80 atoms): 56 s on 4 vCPUs (AMD EPYC).", "icet and the learned potential PET-OMat, search for a special quasirandom structure, and its relaxation to start DFT from (80 atoms): 45 s on 4 vCPUs (AMD EPYC).", "r²SCAN+U relaxation, unconverged (80 atoms, 12 k-points, spin-polarised, 7 steps): 9.0 min on 16 vCPUs (AMD EPYC).", "HSE06 single point with band energies (80 atoms, 8 k-points, bands at 1 k-point, spin-polarised): 4.8 min on 32 vCPUs (AMD EPYC).", "Together these used 18 vCPU-hours.", "Its runs, timed or not, include those on its pure end members."]}}